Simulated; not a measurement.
{"formula": "Ca2IrAgN", "space_group": "P4/mmm", "property": "Bader charges", "method": {"name": "r²SCAN, with Bader's analysis of the density", "program": "our DFT code", "known_error": "In our tests on over 100 crystals, our DFT code's and VASP's mean charges of an element differed by 0.01 e in the median, and by about 0.3 e at most, in perchlorates, where our DFT code's match a calculation with all the electrons."}, "notes": ["A Bader charge is not an oxidation state: in a salt it's usually smaller, and in an alloy it also counts how the atoms share the space.", "Our own script averages the atoms' charges, and gives any maximum of the density on a bond between two like atoms of a non-metal or metalloid to those atoms.", "Electrons between the atoms, as in an electride, count as an atom's unless the density has a maximum there.", "The values leave out spin–orbit coupling."], "values": {"mean_charges_e": {"Ca": 1.4, "Ir": -0.43, "Ag": -0.99, "N": -1.38}, "mean_basin_volumes_Å3": {"Ca": 13.4, "Ir": 26.6, "Ag": 30.7, "N": 12.1}}, "structure": {"cell": {"a": 5.053, "c": 3.767}, "sites": [["Ca", "2e", 0, 0.5, 0.5], ["Ir", "1a", 0, 0, 0], ["Ag", "1c", 0.5, 0.5, 0], ["N", "1b", 0, 0, 0.5]], "relaxed_in": "r²SCAN", "starting_structure": "a calculated one from the Open Quantum Materials Database"}, "ground_state": {"method": "r²SCAN", "program": "our DFT code", "energy_above_hull_meV_per_atom": 5, "magnetic_order": "none"}, "run_times": {"this_property": ["Our DFT code, r²SCAN single point with Bader charges (5 atoms, 882 k-points): 11 s on 4 vCPUs (AMD EPYC)."]}}